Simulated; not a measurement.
{"formula": "NbCo2", "space_group": "Fd-3m", "property": "relaxed structure and ground state", "method": {"name": "rVV10", "program": "VASP 6.6.1", "in_general": "The crystal is relaxed with density functional theory in VASP, a plane-wave PAW code, using rVV10, a nonlocal van der Waals functional, with spin. DFT starts from a learned potential's guess (PET-MAD or PET-OMat) where that lies near the starting structure, and from the starting structure too where the guess goes far. A few collinear magnetic orders are tried wherever a moment survives, and the relaxation keeps the starting symmetry unless such an order lowers it. All this is at 0 K, for perfectly ordered crystals, without zero-point energy, spin–orbit coupling or a Hubbard U. VASP gives the energies, forces and stresses, and our own optimiser moves the atoms and the cell, with the stress corrected for the finite cutoff."}, "values": {"volume_Å3_per_atom": 12.93, "density_g_per_cm3": 9.03, "formation_energy_eV_per_atom": -0.175, "band_gap_eV": 0.0, "magnetic_order": "none"}, "structure": {"origin_choice": 2, "cell": {"a": 6.77}, "sites": [["Nb", "8a", 0.125, 0.125, 0.125], ["Co", "16d", 0.5, 0.5, 0.5]], "relaxed_in": "rVV10", "starting_structure": "a measured one from the Crystallography Open Database", "before_relaxation": {"space_group": "Fd-3m", "origin_choice": 2, "cell": {"a": 6.774}, "sites": [["Nb", "8a", 0.125, 0.125, 0.125], ["Co", "16d", 0.5, 0.5, 0.5]]}}, "measured": ["Measured at an unlisted temperature: a = 6.774 Å (Pargeter and Hume-Rothery, Journal of the Less-Common Metals 12, 366, 1967; COD 1525052). The relaxed volume is 0.2% smaller."], "notes_on_the_results": {"notes": ["Relaxed NbCo₂: space group Fd-3m, 6 atoms in the primitive cell, 12.93 Å³ per atom, 9.03 g/cm³", "Neighbours: Nb has 12 Co at 2.81 Å and 4 Nb at 2.93 Å. Co has 6 Co at 2.39 Å and 6 Nb at 2.81 Å [icosahedron].", "Formation energy: −0.175 eV per atom, from bcc Nb (space group Im-3m) and ferromagnetic hcp Co (space group P6_3/mmc).", "Magnetism: no moments.", "This is the lowest state found from six collinear starts. With the full k-points, and relaxed only where that promised a gain, this state lies within 0.1 meV per Co of parallel spins.", "Band gap (rVV10): none, so it is a metal. The density of states at the Fermi level, averaged over about 0.1 eV, is 1.68 per eV per atom."]}, "run_times": {"this_calculation": ["VASP, rVV10 single point, 14 runs: from 45 s (6 atoms, 7×7×7 k-mesh, light settings) to 7.2 min (12 atoms, 256 k-points, spin-polarised, light settings) on 16 vCPUs, summing to 34 min.", "The learned potential PET-OMat, finite-difference Hessian to precondition DFT's relaxation, 2 runs (6 atoms): 8 s each on 4 vCPUs (AMD EPYC).", "VASP, rVV10 relaxation, 2 runs (6 atoms, 7×7×7 k-mesh, spin-polarised, 3 steps): 7.8 to 8.5 min each on 16 vCPUs (AMD EPYC).", "VASP, rVV10 single point with band energies (6 atoms, 8×8×8 k-mesh, bands at 68 k-points): 90 s on 16 vCPUs (AMD EPYC).", "Together these used 14 vCPU-hours."]}}